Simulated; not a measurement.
{"formula": "RhCuSn4", "space_group": "I4_1/amd", "property": "orbital make-up of the electronic states", "method": {"name": "r²SCAN, with Löwdin's projections of the states", "program": "our DFT code", "known_error": "In our tests on 61 crystals, our DFT code and VASP agreed within 0.05 eV on a centre and 1 point on a share nine times in ten, but another choice of orbitals often changes a share by 10 to 60% of itself, and typically moves a centre by 0.1 eV, or by 0.3 for an early metal's d and 0.7 for a metal's p."}, "notes": ["Our DFT code projects the states on free atoms' orbitals, made orthogonal by Löwdin's method, and our own script averages over energy, so counts and shares are approximate.", "A shell's centre is the mean energy of the middle 80% of its filled states, over all its element's atoms, and its marks are the means around their 10% and 90% points. Its count includes its share of the bonds, so a formally empty shell has one too.", "Energies are from the Fermi level, and states are counted down to −12 eV, or −17 for Sn 5s and Sn 5p. A shell may have gaps between its marks, so its centre is a mean and needn't be a level. Weight in a distant band can pull a mark far out, and the centre too.", "Densities of states are of both spins, and are converged to about 5%, except beside narrow peaks and in dips. Those at the Fermi level are averaged over about 0.1 eV, so beside a steep edge they take in its tail.", "The rest of the states lies in shells that aren't named, such as most elements' outer s, or in no orbital, as between the atoms. Most metals' empty p shells aren't projected on, so their neighbours' counts and shares take in part of that weight.", "These states are calculated without spin–orbit coupling, which would split Sn 5p.", "The remaining notes are on the crystal's structure and ground state.", "r²SCAN puts grey tin, the reference for Sn, about 0.1 eV per atom too far below white tin, the metal (against the real difference in Mehl et al., arXiv:2010.07168). So a metal's formation energy can be about 0.1 eV too high for each Sn atom, as our fit to measured intermetallics also finds, with a wide scatter. That changes its energy above the hull only where elemental Sn is a competing phase."], "values": {"filled_shells": {"Rh 4d": {"electrons_per_atom": 8.5, "centre_eV": -2.77, "lower_mark_eV": -4.8, "upper_mark_eV": -1.3}, "Cu 3d": {"electrons_per_atom": 9.7, "centre_eV": -3.78, "lower_mark_eV": -4.5, "upper_mark_eV": -2.9}, "Sn 5s": {"electrons_per_atom": 1.5, "centre_eV": -7.56, "lower_mark_eV": -10.3, "upper_mark_eV": -2.1}, "Sn 5p": {"electrons_per_atom": 2.6, "centre_eV": -3.75, "lower_mark_eV": -8.2, "upper_mark_eV": -0.8}}, "states_at_the_fermi_level_per_eV_per_atom": 0.33, "mean_states_per_eV_per_atom_in_ranges_from_the_fermi_level": {"−1.5 to 0 eV": 0.43, "−0.3 to 0 eV": 0.36, "0 to 0.3 eV": 0.32, "0 to 1.5 eV": 0.41}, "shares_at_the_fermi_level_percent": {"Sn 5p": 51, "Rh 4d": 20, "Sn 5s": 18, "Cu 3d": 5, "the rest": 6}, "states_at_the_fermi_level_per_eV_per_atom_of_its_element": {"Rh 4d": 0.39, "Cu 3d": 0.1, "Sn 5s": 0.088, "Sn 5p": 0.26}}, "structure": {"origin_choice": 2, "cell": {"a": 6.358, "c": 12.782}, "sites": [["Rh", "4a", 0, 0.75, 0.125], ["Cu", "4b", 0, 0.25, 0.375], ["Sn", "16f", 0.2511, 0, 0]], "relaxed_in": "r²SCAN", "starting_structure": "a calculated one from the Alexandria database"}, "ground_state": {"method": "r²SCAN", "program": "our DFT code", "energy_above_hull_meV_per_atom": 33, "magnetic_order": "none"}, "notes_on_the_results": {"notes": ["Within 1.5 eV of the Fermi level the density of states, per eV and atom and averaged over about 0.1 eV, is highest (0.74) at the lower end of that range. Within 1.5 eV of the Fermi level it is lowest (0.23) at the upper end of that range.", "The remaining notes are on the crystal's structure and ground state.", "The crystal's relaxation began in space group Imma with 12 atoms in the primitive cell, and ended within 0.03 Å of the higher symmetry of space group I4_1/amd."]}, "run_times": {"this_property": ["Our DFT code, r²SCAN single point with density of states (12 atoms, 6×6×6 k-mesh, 12×12×12 k-mesh for the density of states): 51 s on 16 vCPUs (AMD EPYC)."]}}